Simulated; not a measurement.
{"title": "GeH₂(g) → GeH₂*, at two neighbouring atoms of a step's edge (bare Si and bare Si) on otherwise H-covered Si(001)-2×1 with unrebonded SB steps", "sort": "addition to dangling bonds", "process": "epitaxy on Si from the vapour, or its doping, pretreatment or contamination", "equation": "GeH₂(g) → GeH₂*", "surface": "H-covered Si(001)-2×1 with unrebonded SB steps: a strip of the top layer, three dimers long, that repeats every eight surface spacings. The steps cross its dimer rows, and each atom of their edges keeps a dangling bond. Each dangling bond bears H, except at the reacting site. The site is two neighbouring atoms of a step's edge (Si and Si), which are bare. What it costs to uncover a site isn't counted. In the equation, * marks a group on the surface.", "molecules": ["germylene"], "series": [{"series": "addition to dangling bonds, as the face changes (reaction: GeH₂(g) → GeH₂*; crystal: Si; cover of the other sites: H)", "what_changes": "the face", "here": "(001)-2×1 with unrebonded SB steps, at two neighbouring atoms of a step's edge (bare Si and bare Si)"}, {"series": "addition to dangling bonds, as the reaction changes (crystal: Si; face: (001)-2×1 with unrebonded SB steps; cover of the other sites: H; at two neighbouring atoms of a step's edge (bare Si and bare Si))", "what_changes": "the reaction", "here": "GeH₂(g) → GeH₂*"}], "method": {"slab": "The slab has 7 atomic layers, and was built at the bulk's r²SCAN+rVV10 lattice constants. Its lowest two layers are held, as is the underside's ending of H. The top's reconstruction and cover were chosen, and weren't tested against others. For this record DFT relaxed all but the 128 held atoms of the slab's 302 (Si₂₀₄H₉₈), in a periodic cell of 15.37 by 30.75 Å at 90° (4.73 nm²) that is 25 Å high.", "dft": "Plane-wave PAW DFT in our DFT code, with a cutoff of 510 eV (around which the plane waves fade out), the single k-point (0.25, 0.25), Gaussian smearing of 0.02 eV and a dipole correction. Each gas is one molecule in a box, at the same cutoff. Structures were converged on r²SCAN+rVV10's own forces, to 0.03 eV/Å unless a doubt says otherwise, by our optimiser, in which a learned potential only chooses the next point. Each energy is then a single point with a search for lower electronic states, magnetic ones included. The values in HSE06-D3(BJ), rev-vdW-DF2 and RPBE are such single points on r²SCAN+rVV10's structures, and not those methods' own minima or saddles. RPBE has no dispersion term, so can put a state that dispersion binds, as it does a large adsorbed molecule, far too high.", "search": "Paths were searched with the potential PET-MAD (PET-MAD-S 1.6, learned from r²SCAN without spin), with D3(BJ) added. From 1 choice of reacting atoms it relaxed 95 poses with the bonds half made, tried to climb from 2 of them to saddles, and drove the bonds from 10 other starts, and found 12 paths, repeats included. DFT puts this surface lowest with parallel spins on its two bare atoms, but the potential knows no spin and searched on the closed shell's structure, so a radical's route could have been missed. One of the lowest paths was then tried in DFT. A lower path, or another reaction altogether, may exist. Any barrier between the gas and the path's start wasn't searched for in DFT.", "zero_point_terms": "They are harmonic, from the vibrations of 12 atoms at and around the reacting bonds, with all the others held. Each is for r²SCAN+rVV10's own states, and needn't suit a method whose value is between others.", "warnings": "The optimiser's points go through the program's interface for dynamics, which can warn of a trajectory's energy whenever the search jumps to an unrelated structure. A real change of electronic state at a given structure shows against its single point, and is then listed as a doubt."}, "known_errors": ["This sort of step missed our check against measurements. Against the measured activation energy of acetylene's sticking on Si(001), with zero-point terms added and the lowest of our mechanisms, r²SCAN+rVV10 was 0.50 eV too low (311% of its size). On the same structures the error was 0.48 eV (302%) in HSE06-D3(BJ), 0.41 eV (255%) in rev-vdW-DF2, 0.01 eV (6%) in RPBE. An apparent activation energy of sticking is only a rough measure of the saddle's energy from the gas.", "In 94 random steps of this kind, a second search with two to four times the tries found a path more than 0.1 eV lower, or one with no barrier, in 6, where barriers averaged 1.0 eV. Six slower ones hadn't ended, and neither search can find a mechanism that wasn't among its routes.", "On our structures, mostly of non-metals, VASP's single points repeated 133 of r²SCAN+rVV10's barriers to 0.008 eV on average (1% of their mean size), and 159 reaction energies to 0.012 eV (1%). A finer k-mesh moved such values by under 0.01 eV on average (under 1%), and by 0.17 eV at most.", "Energies are electronic ones, extrapolated to no smearing, with no zero-point, thermal or entropy terms and no spin–orbit coupling. They hold for this slab and coverage, and the slab's size wasn't varied for this case."], "doubts": ["Some of these results are doubtful; see the notes after them."], "reacting_bonds": {"site_and_mechanism": "the Ge atom bridges the two sites", "bonds_to_form": ["Ge303–Si27", "Ge303–Si28"]}, "outcome": "No barrier was found along this path. DFT followed it downhill to the reacted state. It starts 0.24 eV below the reactants apart, with the gas's nearest atom 3.4 Å from one of the surface's. The gas can also stay whole, as the adsorbed complex, and the barrier from that is unknown.", "values": [{"quantity": "barrier from the path's start to its end", "definition": "No saddle was found, in r²SCAN+rVV10. The other methods didn't test that.", "eV": {"r²SCAN+rVV10": 0.0}}, {"quantity": "adsorption energy, with a bond of the step's already formed", "definition": "The energy of the adsorbed complex less that of the reactants apart. In that state Si27–Ge303 formed already, so the step has begun. Only places near the reacting sites were searched.", "eV": {"r²SCAN+rVV10": -2.12, "HSE06-D3(BJ)": -2.18, "rev-vdW-DF2": -1.85, "RPBE": -1.36}, "agreement": "The slab's 3 methods with dispersion agree on the sign, and span 0.33 eV, or 16% of r²SCAN+rVV10's value. RPBE, without dispersion, has the same sign as r²SCAN+rVV10.", "zero_point_term_to_add_eV": {"r²SCAN+rVV10": 0.11}}, {"quantity": "reaction energy", "definition": "The energy of the path's end less that of the reactants apart. It's negative where the step releases energy. The product is the minimum in which this path ends, and may not be the lowest.", "eV": {"r²SCAN+rVV10": -3.4, "HSE06-D3(BJ)": -3.48, "rev-vdW-DF2": -3.2, "RPBE": -2.61}, "agreement": "The slab's 3 methods with dispersion agree on the sign, and span 0.28 eV, or 8% of r²SCAN+rVV10's value. RPBE, without dispersion, has the same sign as r²SCAN+rVV10.", "zero_point_term_to_add_eV": {"r²SCAN+rVV10": 0.15}}], "states": {"about": "All of these are r²SCAN+rVV10's, unless a key names another method. An atom's number is its place in the cell, and a bonded neighbour is any atom within about 1.3 times the sum of the covalent radii, which at a saddle can be a mere contact. Energies count from the surface before the step, with any arriving gas far away. Stiff vibrations are the harmonic ones above 1300 cm⁻¹, of the atoms around the reacting bonds alone. Bader's charges are left out where their basins were doubtful, and on a slab with covalent bonds between like atoms, where their signs can mislead. Löwdin's are on another scale, and are too positive by the electrons that their orbitals miss, as their mean shows. Atoms' moments are Hirshfeld's. A slab's gap and edges are those of the whole thin slab at its k-points, surface states and underside included, so they aren't the material's own. Those points omit Γ, so they can overstate even the slab's gap, and serve only to compare states. Where a molecule has no bound empty level, its LUMO is a state of its box. The dipole is the whole cell's, and is positive where its positive end is on top.", "in_order": [{"state": "the surface before the step", "is": "a minimum", "stiff_vibrations_per_cm": [2158, 2165], "bonded_neighbours_Å": {"Si27": "Si59 2.32, Si3 2.34, Si58 2.35", "Si28": "Si59 2.32, Si4 2.34, Si60 2.35"}, "loewdin_charges_e": {"Si27": 0.01, "Si28": 0.01, "mean of all atoms": 0.04}, "moments_muB": {"cell": -2.0, "Si27": -0.59, "Si28": -0.59}, "gap_eV": {"r²SCAN+rVV10": 1.11, "HSE06-D3(BJ)": 1.45}, "band_edges_from_the_vacuum_eV": {"r²SCAN+rVV10": {"highest_filled": -5.06, "lowest_empty": -3.95}, "HSE06-D3(BJ)": {"highest_filled": -5.25, "lowest_empty": -3.8}}, "dipole_e_Å": 0.43}, {"state": "the arriving gas", "is": "a molecule of GeH₂", "stiff_vibrations_per_cm": [1905, 1916], "bonded_neighbours_Å": {"Ge303": "H304 1.59, H305 1.59"}, "loewdin_charges_e": {"Ge303": 0.25, "mean of all atoms": 0.04}, "homo_lumo_gap_eV": {"r²SCAN+rVV10": 2.47, "HSE06-D3(BJ)": 3.18}}, {"state": "the adsorbed complex", "is": "a minimum off the path, the lowest that was found with the gas whole, which may lie at another site", "energy_eV": -2.12, "lengths_Å": {"Ge303–Si27": 2.36, "Ge303–Si3": 3.48}, "stiff_vibrations_per_cm": [2069, 2111, 2157, 2164], "bonded_neighbours_Å": {"Si3": "H271 1.49, Si31 2.34, Si27 2.35, Si4 2.41", "Si27": "Si59 2.34, Si3 2.35, Si58 2.37, Ge303 2.36", "Ge303": "H305 1.53, H304 1.53, Si27 2.36"}, "loewdin_charges_e": {"Si3": 0.16, "Si27": 0.04, "Ge303": 0.13, "mean of all atoms": 0.04}, "moments_muB": {"cell": 0.0, "Ge303": 0.64, "Si28": -0.56}, "gap_eV": {"r²SCAN+rVV10": 1.13, "HSE06-D3(BJ)": 1.47}, "dipole_e_Å": 0.42}, {"state": "the path's start", "is": "no minimum, but the point from which DFT's free relaxation began, as the potential's search placed it", "energy_eV": -0.24, "lengths_Å": {"Ge303–Si27": 4.28, "Ge303–Si28": 4.52}}, {"state": "the path's end", "is": "a minimum", "energy_eV": -3.4, "lengths_Å": {"Ge303–Si27": 2.47, "Ge303–Si28": 2.47}, "stiff_vibrations_per_cm": [2056, 2152, 2156, 2159], "bonded_neighbours_Å": {"Si27": "Si59 2.32, Si3 2.34, Si58 2.43, Ge303 2.47", "Si28": "Si59 2.32, Si4 2.34, Si60 2.43, Ge303 2.47", "Ge303": "H304 1.52, H305 1.54, Si28 2.47, Si27 2.47"}, "loewdin_charges_e": {"Si27": 0.01, "Si28": 0.01, "Ge303": 0.19, "mean of all atoms": 0.04}, "gap_eV": {"r²SCAN+rVV10": 1.97, "HSE06-D3(BJ)": 2.42}, "dipole_e_Å": 0.43}]}, "structures": {"about": "Positions in Å of the reacting groups and the atoms that hold them, with the vacuum along +z. The slab is periodic in its plane, so two bonded atoms may be printed a cell apart. The minima and saddles are r²SCAN+rVV10's.", "the path's start": "Si3 8.42 15.38 15.03; Si4 10.82 15.37 15.03; Si27 7.76 13.52 13.76; Si28 11.46 13.51 13.76; Si58 5.77 13.47 12.51; Si59 9.61 13.37 12.36; Si60 13.45 13.47 12.50; Ge303 9.33 12.29 17.55; H304 8.85 10.83 17.92; H305 8.67 12.88 18.86", "the path's end": "Si3 8.41 15.46 14.97; Si4 10.81 15.46 14.97; Si27 7.93 13.49 13.80; Si28 11.29 13.49 13.80; Si58 5.83 13.40 12.59; Si59 9.61 13.53 12.20; Si60 13.39 13.40 12.59; Ge303 9.61 12.21 15.07; H304 9.61 10.69 14.94; H305 9.61 12.54 16.58"}, "notes_on_the_results": {"doubts": ["The total spin changes between the path's start and the path's end. The crossing between the spin states wasn't calculated, and may lie higher or slow the step.", "The total spin changes between the reactants apart and the adsorbed complex. The crossing between the spin states wasn't calculated, and may lie higher or slow the step.", "The single point of the adsorbed complex has a force of 0.09 eV/Å, where the run that made its structure had 0.01."]}, "run_times": ["relaxations with the learned potential PET-MAD and D3(BJ) (302 atoms): 51 s on 8 vCPUs (AMD EPYC).", "r²SCAN+rVV10 relaxation in our DFT code, with the learned potential PET-MAD choosing the steps, 2 runs (302 atoms): 612 to 679 s each on 16 vCPUs (AMD EPYC).", "a run of our DFT code that needed more memory, 12 runs (302 to 305 atoms): 151 to 816 s each on 16 vCPUs (AMD EPYC, Intel Xeon).", "r²SCAN+rVV10 single point in our DFT code, with a search for lower electronic states, 5 runs (302 to 305 atoms): 207 to 888 s each on 32 vCPUs (AMD EPYC).", "r²SCAN+rVV10 single point in our DFT code, with a search for lower electronic states (302 atoms): 1,069 s on 16 vCPUs (AMD EPYC).", "search for the step's paths with the learned potential PET-MAD and D3(BJ) (305 atoms): 1,738 s on 16 vCPUs (AMD EPYC).", "r²SCAN+rVV10 relaxation in our DFT code, with the learned potential PET-MAD choosing the steps, 2 runs (302 to 305 atoms): 663 to 1,070 s each on 32 vCPUs (AMD EPYC, Intel Xeon).", "r²SCAN+rVV10 relaxation of a molecule in our DFT code, with the learned potential PET-MAD choosing the steps (3 atoms): 18 s on 8 vCPUs (AMD EPYC).", "r²SCAN+rVV10 single point of a molecule in our DFT code, with a search for lower electronic states (3 atoms): 21 s on 8 vCPUs (AMD EPYC).", "r²SCAN+rVV10 search for saddles and their ends in our DFT code, with the learned potential PET-MAD choosing the steps (305 atoms): 11,438 s on 32 vCPUs (AMD EPYC).", "rev-vdW-DF2 single point of a molecule in our DFT code, with a search for lower electronic states (3 atoms): 18 s on 8 vCPUs (AMD EPYC).", "RPBE single point of a molecule in our DFT code, with a search for lower electronic states (3 atoms): 14 s on 8 vCPUs (AMD EPYC).", "HSE06-D3(BJ) single point of a molecule in our DFT code, with a search for lower electronic states (3 atoms): 18 s on 8 vCPUs (AMD EPYC).", "rev-vdW-DF2 single point in our DFT code, with a search for lower electronic states (302 atoms): 524 s on 32 vCPUs (AMD EPYC).", "RPBE single point in our DFT code, with a search for lower electronic states (302 atoms): 738 s on 16 vCPUs (AMD EPYC).", "HSE06-D3(BJ) single point in our DFT code, with a search for lower electronic states (302 atoms): 44 s on one H200.", "rev-vdW-DF2 single points on 2 structures in our DFT code, with a search for lower electronic states (305 atoms): 474 s on 32 vCPUs (AMD EPYC).", "RPBE single points on 2 structures in our DFT code, with a search for lower electronic states (305 atoms): 819 s on 16 vCPUs (AMD EPYC).", "HSE06-D3(BJ) single points on 2 structures in our DFT code, with a search for lower electronic states (305 atoms): 92 s on one H200.", "r²SCAN+rVV10 force constants by finite differences in our DFT code, 2 runs (302 to 305 atoms): 2,588 to 2,759 s each on 32 vCPUs (AMD EPYC).", "r²SCAN+rVV10 force constants by finite differences in our DFT code (305 atoms): 4,258 s on 16 vCPUs (AMD EPYC).", "r²SCAN+rVV10 force constants by finite differences in our DFT code (3 atoms): 59 s on 8 vCPUs (Intel Xeon)."]}